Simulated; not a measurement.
{"formula": "Ba3SrMg8", "space_group": "R3m", "property": "relaxed structure and formation energy", "method": {"name": "r²SCAN", "program": "dft", "known_error": "On alloys and other crystals with few anions or none in our tests, it missed measured formation enthalpies by 0.05 eV per atom and volumes by 1.5% on average. Its competing phases and elements may have used any of our builds. Put on one zero, their energies agreed within 0.13 meV per atom in nine of ten, but about one magnetic run in fifty ended in another state."}, "notes": ["A learned potential took the relaxation's first steps, and DFT finished it. No distortion of lower symmetry was looked for, except any that an order of spins or orbitals brings, so the crystal may be unstable against one.", "The hull is built from a list of measured and predicted phases of these elements, in the same method. Most of those were relaxed by a learned potential and then loosely by DFT, which in a few left the potential's cell as it was.", "The states at the Fermi level are averaged over about 0.1 eV.", "A label such as Ba1 counts that element's sites, in the structure's order.", "The formation energy is relative to bcc Ba, fcc Sr (ferromagnetic in r²SCAN, unlike the real metal; the moments lower that metal by about 8 meV per Sr atom) and hcp Mg."], "values": {"formation_energy_eV_per_atom": -0.087, "energy_above_hull_meV_per_atom": 13, "cohesive_energy_eV_per_atom": 1.89, "band_gap_eV": 0.0, "states_at_fermi_level_per_eV_per_atom": 1.05, "unenhanced_sommerfeld_coefficient_mJ_per_K2_per_mol_of_atoms": 2.48, "density_g_per_cm3": 2.87, "volume_Å3_per_atom": 33.51, "magnetic_order": "none", "dimensions_of_bonding": 3, "is_polar": true, "nearest_neighbours_Å": {"Mg–Mg": 3.26, "Ba–Mg": 3.82, "Sr–Mg": 3.83}, "neighbours": {"Ba1": "12 Mg (3 at 3.82, 6 at 3.84 and 3 at 3.86 Å), 1 Ba at 4.03 Å and 3 Sr at 4.03 Å", "Ba2": "12 Mg (3 at 3.86 and 9 at 3.88 Å) and 4 Ba at 4.03 Å", "Ba3": "12 Mg (3 at 3.85, 6 at 3.87 and 3 at 3.89 Å), 1 Sr at 4.02 Å and 3 Ba at 4.03 Å", "Sr": "12 Mg (3 at 3.83, 6 at 3.84 and 3 at 3.85 Å) and 4 Ba (1 at 4.02 and 3 at 4.03 Å)", "Mg1": "6 Mg (3 at 3.26 and 3 at 3.28 Å), 3 Sr at 3.85 Å and 3 Ba at 3.86 Å [icosahedron]", "Mg2": "6 Mg (3 at 3.29 and 3 at 3.32 Å) and 6 Ba (3 at 3.85 and 3 at 3.86 Å) [icosahedron]", "Mg3": "6 Mg at 3.26 to 3.31 Å, 4 Ba (1 at 3.82, 2 at 3.87 and 1 at 3.88 Å) and 2 Sr at 3.84 Å [icosahedron]", "Mg4": "6 Mg (2 at 3.26, 1 at 3.28 and 3 at 3.32 Å), 1 Sr at 3.83 Å and 5 Ba (2 at 3.84, 2 at 3.88 and 1 at 3.89 Å) [icosahedron]"}, "lowest_mixture_of_other_formulas": [{"formula": "BaMg2", "space_group": "P6_3/mmc", "share_of_atoms": 0.75, "formation_energy_eV_per_atom": -0.097, "structure_is_from": "the Materials Project"}, {"formula": "SrMg2", "space_group": "P6_3/mmc", "share_of_atoms": 0.25, "formation_energy_eV_per_atom": -0.111, "structure_is_from": "the Materials Project"}], "energy_above_that_mixture_meV_per_atom": 13}, "structure": {"cell": {"a": 6.577, "c": 32.207}, "sites": [["Ba", "3a", 0, 0, 0], ["Ba", "3a", 0, 0, 0.1251], ["Ba", "3a", 0, 0, 0.5], ["Sr", "3a", 0, 0, 0.6247], ["Mg", "3a", 0, 0, 0.312], ["Mg", "3a", 0, 0, 0.813], ["Mg", "9b", 0.1656, 0.8344, 0.8967], ["Mg", "9b", 0.1681, 0.8319, 0.3948]], "relaxed_in": "r²SCAN", "before_relaxation": {"source": "a calculated one from the Alexandria database", "space_group": "R3m", "cell": {"a": 6.579, "c": 32.209}, "sites": [["Ba", "3a", 0, 0, 0], ["Ba", "3a", 0, 0, 0.1255], ["Ba", "3a", 0, 0, 0.501], ["Sr", "3a", 0, 0, 0.6254], ["Mg", "3a", 0, 0, 0.3126], ["Mg", "3a", 0, 0, 0.8133], ["Mg", "9b", 0.1656, 0.8344, 0.8973], ["Mg", "9b", 0.1679, 0.8321, 0.3953]]}}, "notes_on_the_results": {"notes": ["Another structure of this formula, one built by analogy with a form of Li₈Ba₃Sr, in space group P3m1, lies 8 meV per atom below the crystal. That structure has a formation energy of −0.096 eV per atom and 33.5 Å³ per atom, and is listed with 12 atoms in its primitive cell. On its own mesh of k-points, that structure's gap is zero in r²SCAN.", "The relaxed crystal is itself among the listed phases, one from Alexandria.", "No lower state came from starting with parallel or opposed spins. The first, coarse run had moments, which died in the relaxation."]}, "run_times": {"relaxation_and_ground_state": ["The learned potential PET-MAD, first guess at the structure, which DFT may not use (12 atoms): 9 s on 4 vCPUs (AMD EPYC).", "r²SCAN single point, 9 runs (12 atoms): from 14 s (108 k-points, light settings) to 46 s (108 k-points, spin-polarised, light settings) on 4 vCPUs (AMD EPYC), summing to 4.4 min.", "r²SCAN single point, 2 runs (24 atoms, 49 k-points, spin-polarised, light settings): 13 to 14 s each on 16 vCPUs (AMD EPYC).", "r²SCAN relaxation, 2 runs (12 atoms, 108 k-points, spin-polarised, 4 steps): 27 to 29 s each on 16 vCPUs.", "r²SCAN single point with band energies (12 atoms, 108 k-points, bands at 68 k-points): 12 s on 16 vCPUs (AMD EPYC).", "Together these used 43 vCPU-minutes."]}}